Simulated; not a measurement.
{"material": "amorphous ZrO₂", "defect": "Ge in place of Zr", "method": "These results are calculated by density functional theory, in the hybrid HSE06 unless a key names another functional. The film is modelled by 6 periodic cells, with no surface, which were chosen from 12 for a low energy and a wide gap. First the learned potential PET-MAD-S 1.6 quenched them from the melt at about 70 K/ps, with springs to keep hot anions from pairing. r²SCAN then aged each by keeping whichever of over 100 local disturbances lowered it, and r²SCAN+rVV10 relaxed it to zero stress. Plain r²SCAN then relaxed its atoms once more. Each site is a random Zr atom of a cell. The film only relaxes about the defect, and isn't melted or annealed with it, so an impurity that was there during growth may be bonded otherwise. Our plane-wave PAW DFT code relaxed each charge at fixed volume and spin, first in r²SCAN (500 eV) from distorted starts and from the neighbouring charges' structures, and then in HSE06 (450 eV) from the best of those, at Γ. Spin–orbit coupling and zero-point motion are left out. Charged cells have Kumagai and Oba's correction, and vertical levels that of Gake et al., both in our own code, with the film's dielectric constants from perturbation theory in r²SCAN, at Γ in one to three of its cells.", "known_error": "In our tests, mostly on vacancies, H and main-group guests in oxides and nitrides, a site's thermodynamic level in HSE06 moved by 0.05 eV in VASP at the same structures (root mean square), by 0.2 in a cell four times as large, and by 0.2 with 60% more starts, which moved a mean of six sites by 0.1. Most hardly moved, and a few by 1 eV or more. Those starts moved HSE06's vertical levels by 0.4 eV, and formation energies in both HSE06 and r²SCAN by 0.2, apart from two sites in Si₃N₄. Where we compared them, HSE06's gaps of such cells lay from about 1.5 eV under measured ones (SiO₂ and AlN) to about 1 over (Nb₂O₅), so whether a level near an edge is in a real film's gap isn't settled.", "check_against_measurements": "In HSE06, eleven vertical levels in amorphous oxides were 0.9 eV from measured absorption, photoemission and detrapping energies (root mean square), which misses our bar of 0.6, though an absorption also has the attraction that these leave out. The error in a change was 1.2 eV, against 2.1 for predicting none. HSE06's thermodynamic levels in two silicate glasses failed against redox potentials in melts: under 80% of pairs were in order, and changes were worse than predicting none. A melt compensates each charge and these cells don't, and the errors follow the defect's charge, by about 1 eV for each unit.", "definitions": "A level is the Fermi level at which two relaxed charges are equal in energy, whatever barrier lies between them. A vertical level keeps the atoms of its first charge, and has no attraction between electron and hole. Each method's edges are its own highest filled and lowest empty levels of the same cell with nothing added. They can be tail states, and they and the film's own traps can lie on the miscoordinated atoms that a fast quench leaves. U is the level at which a charge gains an electron less that at which it loses one. It is given only at sites where every carrier is on or beside the defect, and the spin on the Ge changes in both steps with no bond between anions made or broken, so its mean needn't be the difference of the mean levels. A carrier counts as spread if under about half of it lies in a sphere of 15 atoms' volume. So small a cell can't hold a shallow, hydrogen-like state. A state with no unpaired electron is spin-restricted. Each method has its own state of each charge, which is the lowest that it found, except that one with a spread carrier has to be 0.7 eV lower to count, and one with a carrier trapped elsewhere 0.5 eV. Charges that weren't tried can be lower, as the film itself can trap further carriers. A bond is any contact within 0.45 Å of the covalent radii's sum that no third atom bridges at over 80°. Formation energies have the Fermi level at the method's own valence edge, and exchange atoms with Ge and ω-Zr. They leave out what the glass itself gained, where undoing the defect shows a gain. If the Ge held all the change, its formal valence would be the charge plus 4. An atom's spin or share is that in its Voronoi cell.", "charges_tried": ["+1", "0", "−1", "−2"], "site": "3 of 6", "place_angstrom": [6.62, 9.15, 9.83], "bonds_of_the_Zr_that_was_there_in_r2scan": "O at 2.02, O at 2.06, O at 2.10, O at 2.12, O at 2.15, O at 2.30, O at 2.68 Å", "the_host_cells_atoms_by_number_of_bonds_in_r2scan": {"O": {"2": 2, "3": 44, "4": 26}, "Zr": {"5": 1, "6": 14, "7": 17, "8": 4}}, "structure_before_relaxing_made_from_the_r2scan_host": {"lattice_angstrom": [[10.934, -0.122, 0.162], [-0.114, 11.28, 0.072], [0.161, 0.07, 10.862]], "positions_angstrom": {"O1": [3.13, 9.31, 3.2], "O2": [2.6, 5.38, 9.8], "O3": [5.47, 4.79, 5.38], "O4": [10.8, 6.61, 10.31], "O5": [4.55, 7.03, 3.26], "O6": [2.62, 10.76, 8.12], "O7": [4.6, 0.75, 9.43], "O8": [3.43, 4.46, 2.07], "O9": [6.38, 7.21, 7.99], "O10": [10.29, 1.44, 11.53], "O11": [7.09, 6.42, 3.68], "O12": [6.81, 1.28, 4.74], "O13": [9.45, -0.11, 6.65], "O14": [0.7, 9.49, 3.93], "O15": [7.52, 9.7, 7.96], "O16": [8.4, 7.69, 9.93], "O17": [2.09, 2.19, 8.44], "O18": [2.09, 0.56, 2.9], "O19": [9.95, 2.79, 7.47], "O20": [8.09, 10.7, 4.19], "O21": [4.83, 9.09, 8.9], "O22": [7.8, 10.85, 10.19], "O23": [1.36, 7.56, 6.01], "O24": [4.35, 2.72, 0.36], "O25": [3.5, 4.63, 7.32], "O26": [9.49, 7.07, 3.08], "O27": [10.01, 9.75, 10.71], "O28": [7.24, 2.45, 10.12], "O29": [2.85, 8.97, 0.73], "O30": [9.56, 6.37, 6.43], "O31": [8.59, 5.69, 1.14], "O32": [11.3, 3.45, 9.98], "O33": [6.01, 9.33, 2.89], "O34": [0.92, 5.54, 1.14], "O35": [10.4, 11.09, 2.65], "O36": [4.42, 11.37, 4.52], "O37": [10.81, 5.21, 4.39], "O38": [1.76, 3.09, 3.58], "O39": [4.76, 0.81, 1.92], "O40": [8.69, 3.93, 5.16], "O41": [4.44, 7.04, 6.27], "O42": [0.84, 10.7, 6.16], "O43": [-0.87, 3.77, 2.12], "O44": [10.79, 1.36, 4.8], "O45": [3.03, 5.32, 4.55], "O46": [4.48, 3.01, 3.83], "O47": [6.97, 3.86, 3.37], "O48": [7.43, 1.69, 7.17], "O49": [7.08, 4.29, 7.31], "O50": [3.61, 6.7, 0.73], "O51": [1.58, 7.08, 3.39], "O52": [0.49, 8.33, 1.2], "O53": [8.52, -2.15, 1.88], "O54": [2.6, 1.38, 5.91], "O55": [9.32, 8.7, 5.12], "O56": [7.27, 0.68, 1.59], "O57": [3.28, 9.25, 5.98], "O58": [-0.09, 0.63, 8.6], "O59": [2.0, -0.06, 10.96], "O60": [5.85, 5.12, 1.22], "O61": [8.75, 4.98, 9.45], "O62": [4.89, 2.57, 6.55], "O63": [2.16, 8.43, 9.18], "O64": [5.61, 5.13, 9.49], "O65": [1.75, 2.48, 11.95], "O66": [5.15, 10.12, 0.27], "O67": [11.18, 5.35, 8.0], "O68": [6.61, 9.12, 5.47], "O69": [5.36, 10.92, 7.0], "O70": [6.27, 7.72, 11.27], "O71": [10.48, 8.63, 8.12], "O72": [1.26, 3.57, 6.27], "Zr73": [6.75, 3.14, 5.47], "Zr74": [9.7, 6.71, 8.46], "Zr75": [10.09, 10.6, 4.74], "Zr76": [8.11, 3.04, 8.47], "Zr77": [9.52, 7.8, 0.93], "Zr78": [0.22, 1.96, 2.57], "Zr79": [1.01, 1.56, 10.16], "Zr80": [1.61, 5.07, 3.0], "Zr81": [6.15, 0.06, 3.25], "Zr82": [8.96, -0.27, 1.03], "Zr83": [0.53, 1.47, 6.7], "Zr84": [10.26, 4.59, 0.39], "Zr85": [1.49, 9.95, 1.99], "Zr86": [1.77, 4.26, 8.33], "Zr87": [3.31, 3.48, 5.48], "Zr88": [4.24, 4.82, 10.97], "Zr89": [5.41, 5.53, 7.36], "Zr90": [6.99, 5.89, -0.26], "Zr91": [7.69, 8.39, 3.82], "Zr92": [8.64, 5.02, 3.35], "Zr93": [4.13, 0.97, 7.46], "Zr94": [3.44, 10.21, 9.93], "Zr95": [5.26, 5.06, 3.3], "Zr96": [5.36, 8.72, 6.94], "Zr97": [4.59, 8.38, 1.72], "Zr98": [3.38, 2.28, 2.22], "Zr99": [1.96, 7.23, 10.82], "Zr100": [10.34, 4.45, 6.24], "Zr101": [7.32, 11.15, 6.26], "Zr102": [2.62, 10.86, 4.73], "Zr103": [10.79, 7.36, 4.73], "Zr104": [9.37, 10.25, 8.75], "Zr105": [3.12, 7.51, 4.69], "Zr106": [1.57, 9.12, 7.35], "Zr107": [5.93, 1.19, 10.98], "Ge108": [6.62, 9.15, 9.83]}}, "gap_in_hse06_ev": 5.15, "gap_in_r2scan_ev": 3.99, "levels": [{"charges": "+1/0", "above_valence_edge_in_hse06_ev": 0.68, "below_conduction_edge_in_hse06_ev": 4.46, "above_valence_edge_in_r2scan_ev": 0.02, "notes_on_hse06": ["Here the spin changes on the atoms beside the Ge, and hardly on the Ge itself."]}, {"charges": "0/−1", "above_valence_edge_in_hse06_ev": 4.23, "below_conduction_edge_in_hse06_ev": 0.92, "above_valence_edge_in_r2scan_ev": 3.29}, {"charges": "−1/−2", "above_valence_edge_in_hse06_ev": 2.23, "below_conduction_edge_in_hse06_ev": 2.92, "above_valence_edge_in_r2scan_ev": 1.52}, {"charges": "0/−2", "above_valence_edge_in_hse06_ev": 3.23, "below_conduction_edge_in_hse06_ev": 1.92, "above_valence_edge_in_r2scan_ev": 2.4}], "vertical_levels": [{"from_charge": "+1", "to_charge": "0", "above_valence_edge_in_hse06_ev": 2.46, "below_conduction_edge_in_hse06_ev": 2.69}, {"from_charge": "−1", "to_charge": "0", "above_valence_edge_in_hse06_ev": 0.87, "below_conduction_edge_in_hse06_ev": 4.27}, {"from_charge": "−1", "to_charge": "−2", "above_valence_edge_in_hse06_ev": 3.67, "below_conduction_edge_in_hse06_ev": 1.48}, {"from_charge": "−2", "to_charge": "−1", "above_valence_edge_in_hse06_ev": 1.08, "below_conduction_edge_in_hse06_ev": 4.06}], "u_by_charge_in_hse06_ev": {"−1": -2.0}, "states_in_hse06": [{"charge": "+1", "unpaired_electrons": 1, "carriers": "on or beside the defect", "lowest_of_the_charges_tried_at_fermi_levels": "below 0.68 eV", "formation_energy_in_r2scan_ev": 6.01, "correction_included_in_hse06_ev": -0.04, "bonds_of_the_added_Ge": "O at 1.79, O at 1.82, O at 1.83, O at 1.86, O at 1.92 Å", "atoms_with_most_spin": [{"atom": "O15", "spin": 0.57, "from_the_added_atom_angstrom": 1.9, "bonds": "Ge at 1.92, Zr at 2.30, Zr at 2.31 Å"}, {"atom": "O9", "spin": 0.35, "from_the_added_atom_angstrom": 3.1, "bonds": "Zr at 2.07, Zr at 2.08 Å"}], "other_minima": [{"uncorrected_energy_over_this_in_hse06_ev": -0.3, "unpaired_electrons": 1, "carriers": "some trapped elsewhere in the film"}, {"uncorrected_energy_over_this_in_hse06_ev": 0.38, "unpaired_electrons": 1}], "unpaired_electrons_tried_in_either_method": [1], "starts": {"HSE06": 4, "r²SCAN": 10}, "largest_force_ev_per_angstrom": 0.038, "relaxed_positions_of_atoms_that_moved_over_0.15_angstrom": {"O9": [6.57, 7.16, 7.77], "O12": [6.82, 1.35, 4.57], "O13": [9.18, -0.41, 6.7], "O15": [7.28, 9.15, 8.32], "O16": [8.6, 7.54, 10.0], "O22": [7.62, 10.68, 10.11], "O28": [7.2, 2.34, 9.96], "O48": [7.49, 1.77, 6.98], "O60": [5.87, 5.32, 1.2], "O69": [5.48, 10.91, 7.13], "O70": [6.32, 7.95, 11.08], "Zr101": [7.22, 11.25, 6.08], "Zr104": [9.31, 10.11, 8.8], "Ge108": [6.35, 9.37, 9.99]}}, {"charge": "0", "unpaired_electrons": 0, "lowest_of_the_charges_tried_at_fermi_levels": "above 0.68 eV and below 3.23 eV", "formation_energy_in_r2scan_ev": 6.02, "bonds_of_the_added_Ge": "O at 1.81, O at 1.83, O at 1.84, O at 1.87, O at 1.90 Å", "unpaired_electrons_tried_in_either_method": [0], "starts": {"HSE06": 2, "r²SCAN": 9}, "largest_force_ev_per_angstrom": 0.015, "relaxed_positions_of_atoms_that_moved_over_0.15_angstrom": {"O9": [6.52, 6.99, 8.0], "O13": [9.28, -0.35, 6.69], "O15": [7.33, 9.51, 8.31], "O16": [8.61, 7.62, 9.93], "O17": [1.93, 2.15, 8.43], "O22": [7.67, 10.78, 10.33], "O60": [5.87, 5.39, 1.16], "O66": [5.07, 10.27, 0.28], "O68": [6.71, 9.06, 5.58], "O70": [6.35, 8.02, 11.04], "Zr90": [7.0, 6.06, -0.44], "Zr96": [5.61, 8.6, 7.15], "Zr104": [9.28, 10.1, 8.84], "Ge108": [6.42, 9.48, 9.97]}}, {"charge": "−1", "unpaired_electrons": 1, "carriers": "on or beside the defect", "formation_energy_in_r2scan_ev": 9.32, "correction_included_in_hse06_ev": 0.14, "bonds_of_the_added_Ge": "O at 1.79, O at 1.81, O at 1.83 Å", "atoms_with_most_spin": [{"atom": "Ge108", "spin": 0.49}, {"atom": "O66", "spin": 0.11, "from_the_added_atom_angstrom": 1.8, "bonds": "Ge at 1.83, Zr at 2.26, Zr at 2.42, Zr at 2.43 Å"}, {"atom": "O70", "spin": 0.11, "from_the_added_atom_angstrom": 1.8, "bonds": "Ge at 1.79, Zr at 2.23, Zr at 2.24 Å"}], "unpaired_electrons_tried_in_either_method": [1], "starts": {"HSE06": 1, "r²SCAN": 16}, "largest_force_ev_per_angstrom": 0.021, "relaxed_positions_of_atoms_that_moved_over_0.15_angstrom": {"O9": [6.76, 6.98, 7.78], "O16": [8.43, 7.43, 10.0], "O21": [4.99, 8.92, 9.09], "O22": [8.4, 11.82, 9.8], "O24": [4.2, 2.79, 0.35], "O27": [9.72, 9.7, 10.59], "O28": [6.94, 2.73, 10.17], "O39": [4.79, 0.98, 1.95], "O41": [4.51, 7.11, 6.47], "O49": [7.12, 4.11, 7.43], "O56": [7.2, 0.59, 1.42], "O57": [3.13, 9.25, 5.91], "O58": [0.16, 0.55, 8.49], "O61": [8.8, 4.79, 9.58], "O64": [5.55, 5.28, 9.51], "Zr76": [8.13, 2.77, 8.59], "Zr82": [8.96, -0.16, 0.84], "Zr96": [5.75, 8.6, 7.15], "Zr97": [4.48, 8.35, 1.86], "Zr104": [9.3, 10.4, 8.68], "Zr105": [3.14, 7.45, 4.88], "Zr107": [5.79, 1.35, 10.97], "Ge108": [6.35, 9.18, 10.25]}}, {"charge": "−2", "unpaired_electrons": 0, "carriers": "on or beside the defect", "lowest_of_the_charges_tried_at_fermi_levels": "above 3.23 eV", "formation_energy_in_r2scan_ev": 10.83, "correction_included_in_hse06_ev": 0.39, "bonds_of_the_added_Ge": "O at 1.86, O at 1.92, O at 1.94, Zr at 3.32 Å", "unpaired_electrons_tried_in_either_method": [0, 2], "starts": {"HSE06": 1, "r²SCAN": 19}, "largest_force_ev_per_angstrom": 0.042, "relaxed_positions_of_atoms_that_moved_over_0.15_angstrom": {"O1": [3.12, 9.52, 2.99], "O5": [4.49, 7.05, 3.44], "O6": [2.75, 10.66, 8.04], "O9": [6.94, 6.87, 7.9], "O15": [7.7, 9.7, 7.83], "O16": [8.45, 7.49, 10.04], "O17": [2.2, 2.29, 8.5], "O21": [5.12, 8.99, 9.15], "O22": [8.54, 11.94, 9.68], "O23": [1.34, 7.46, 6.12], "O24": [4.13, 2.78, 0.36], "O27": [9.81, 9.75, 10.59], "O28": [6.87, 2.62, 10.14], "O35": [10.3, 11.13, 2.54], "O38": [1.65, 3.17, 3.5], "O39": [4.77, 1.04, 2.03], "O41": [4.62, 7.11, 6.61], "O43": [-1.02, 3.75, 2.07], "O45": [3.02, 5.27, 4.71], "O49": [7.12, 4.05, 7.45], "O50": [3.47, 6.68, 0.89], "O51": [1.67, 7.13, 3.57], "O56": [7.15, 0.57, 1.4], "O57": [3.07, 9.21, 5.83], "O58": [0.26, 0.49, 8.44], "O61": [8.75, 4.79, 9.64], "O64": [5.53, 5.28, 9.54], "O66": [4.89, 10.2, 0.51], "O69": [5.47, 10.74, 7.02], "Zr76": [8.14, 2.66, 8.63], "Zr82": [8.92, -0.16, 0.81], "Zr89": [5.55, 5.39, 7.44], "Zr93": [4.25, 0.8, 7.37], "Zr94": [3.47, 10.08, 9.87], "Zr96": [5.97, 8.55, 7.3], "Zr97": [4.45, 8.36, 1.84], "Zr98": [3.27, 2.37, 2.28], "Zr104": [9.37, 10.4, 8.67], "Zr105": [3.21, 7.33, 5.03], "Zr107": [5.69, 1.32, 10.99], "Ge108": [6.5, 9.38, 10.46]}}]}